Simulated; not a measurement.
{"formula": "CrCoIr6", "space_group": "P-6m2", "property": "magnetic moments under pressure", "method": {"name": "r²SCAN, from cells of slightly less and more volume with the shape and atoms relaxed, at 0 K", "program": "dft", "known_error": "In our tests of r²SCAN on three strongly magnetic metals, the net moment's fall with pressure was within 12% of the measured one in two of them, but three times too small in YFe₂, and in 29 crystals whose d ln m/d ln V was 1 or more, another meta-GGA found no magnetic order in half, and typically differed by a factor of two in the rest."}, "notes": ["The values leave out spin–orbit coupling.", "The remaining notes are on the crystal's structure and ground state.", "r²SCAN puts the magnetic metals Cr, Fe and Co too low in energy beside many of their compounds, so one that has been made can seem unstable, most of all where that element is among its competing phases.", "r²SCAN can give a metal moments that are too large, or that the real one lacks, and can choose the wrong order."], "structure": {"cell": {"a": 5.412, "c": 4.307}, "sites": [["Cr", "1a", 0, 0, 0], ["Co", "1d", "1/3", "2/3", 0.5], ["Ir", "3j", 0.4975, 0.5025, 0], ["Ir", "3k", 0.8344, 0.1656, 0.5]], "relaxed_in": "r²SCAN", "starting_structure": "a calculated one from the Open Quantum Materials Database"}, "values": {"log_moment_slope_with_log_volume": 2.08, "hydrostatic_bulk_modulus_GPa": 311}, "ground_state": {"method": "r²SCAN", "program": "dft", "energy_above_hull_meV_per_atom": 57, "magnetic_order": "ferrimagnetic"}, "notes_on_the_results": {"notes": ["With 2% less and more volume (steps of 0.02 in ln V), and the shape and atoms relaxed, in the same magnetic order, the pressure changes by +6.54 and −5.90 GPa, which is a bulk modulus of 311 GPa. Each 1% of volume changes a by 0.34% and c by 0.32%.", "The integral of the spin density's size, which is 0.89 μB per atom, changes by −4.23% when squeezed and by +4.09% when stretched, so d ln m/d ln V is 2.08. The net moment changes by −0.020 and +0.021 μB per formula unit."]}, "run_times": {"this_property": ["r²SCAN relaxation in a fixed cell, 5 runs (8 atoms, 972 k-points, spin-polarised): from 14 s (3 steps) to 39 s (1 step) on 16 vCPUs, summing to 2.6 min."]}}